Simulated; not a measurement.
{"title": "A matched pair for the selective deposition of Mo: MoCl₅, with SiMe₂(C₂H₄CF₃)(NMe₂) as the inhibitor, on TiN(100) and on SiO₂", "precursor": "MoCl₅ [molybdenum pentachloride]", "inhibitor": "SiMe₂(C₂H₄CF₃)(NMe₂) [(dimethylamino)dimethyl(3,3,3-trifluoropropyl)silane]", "series": ["Selective deposition: MoCl₅ [molybdenum pentachloride], after each inhibitor, on two surfaces. The first is bare TiN(100), and the second is amorphous SiO₂ with 4.1 OH per nm²"], "method": "Plane-wave PAW DFT, on periodic slabs. Learned potentials quenched any glass and proposed the poses and paths, and r²SCAN+rVV10 refined the lowest, so it gives the structures, bond lengths and charges. The other functionals' energies are single points on those structures, with hybrids only where the slab has a gap. A lower pose or path may exist, and only a few sorts of first reaction were searched. On a layer those were up to three sorts at what is left of the surface, and one attack on the inhibitor.", "known_errors": "Such calculations failed our test of whether they predict a measured selectivity. A kinetic rule, which we fixed beforehand, turned their energies into a call of growth on one surface, on the other, or with no selectivity. It was right for 22 of 50 published cases (44%), where always saying “no selectivity” is right for 25. Of the 25 selective cases it got 6 and had 3 backwards, and it called 9 of the other 25 selective. Where all the functionals agreed it was right for 19 of 38. On 24 further cases it got 11, as does that same guess. This tests the slabs, the energies and that rule together, and says nothing of any one energy's accuracy. The simpler comparisons of rates that are given here weren't tested themselves, and neither they nor the methods' agreement should be read as a forecast of whether or where a film grows. Each surface is one small, ideal patch, which is taken to stay as it is. A rate is that of the most reactive site that was found, however scarce, so a face with few such sites can seem as reactive as one with many. Steps, grain boundaries, dirt, later reactions, the precursor's decomposition in the gas and the growth of nuclei are left out, so a ratio of first steps' rates isn't a film's selectivity. This method's transition states missed our check against measurements: r²SCAN+rVV10 put 18 of 19, mostly of small molecules on silicon and metals, lower against the gas than experiments do, and was off by 0.38 eV on average (76% of their mean size, or 3.7 decades in a rate at 250 °C), and rev-vdW-DF2 by 0.30 eV (59%). A second check judged r²SCAN+rVV10's mean errors by pass marks that we fixed beforehand. Its measurements are mostly of small molecules, and its desorptions mostly of weakly bound ones, near 200 K. The 55 free-energy barriers to desorption from metals were 22% off, mostly too high, which passes, but is no better than guessing one value for all (rev-vdW-DF2 was 30% off, mostly too low, and misses). Without Au and Ag r²SCAN+rVV10's error is 32%, which would miss. The 31 on bare oxides and graphite were 18% off, which passes (rev-vdW-DF2 was 29% off, and misses). The 20 prefactors of desorption were 1.5 decades off, mostly too high, which only just passes, but is no better than guessing one value for all. The 16 free-energy barriers to a first reaction on metals were 26% off, mostly too low, which misses (rev-vdW-DF2 was 26% off, mostly too low, and misses). The 14 free-energy barriers to a layer's decomposition on metals were 51% off, mostly too high, which misses, and is no better than guessing one value for all (rev-vdW-DF2 was 50% off, and misses). The worst was four times too high, in a perfect layer that left its fragments no free site, and 3 more layers gave no value. The 10 chances that a precursor reacts at a collision were 4.2 decades off, too high in 8, which misses, and is no better than guessing one value for all (rev-vdW-DF2 was 4.0 decades off, too high in 8, and misses). About half of those references are our estimates from the dose that saturates a face, whereas the calculation is for its best site. The 12 chances that H₂ or CH₄ reacts at a collision with a metal were 1.6 decades off, too high in 12, which passes (rev-vdW-DF2 was 1.0 decades off, too high in 10, and passes). The 43 full layers' densities were 27% off, which misses. On metals the outcome was right for 42 of 43 molecules that react on heating, and 18 of 27 that leave whole, which misses. Another 5 of its slowest cases hadn't ended. No rate was checked for a precursor of Mo, Ru or Hf, on a native oxide, or for any precursor on a layer. The SiO₂ slab isn't in its lowest form. The values here count from the slab as it was prepared, unless they say otherwise.", "definitions": "Energies are electronic ones, in eV, with no zero-point term. A binding energy, a top and a reaction energy count from the surface and the molecule apart, and are negative where they lie lower. A reaction's top is its highest saddle, or what stands in for one, and its products may lie higher still. Its barrier is that top above the whole molecule's bound state, as it's given. No barrier was searched between that state and the gas or a path's start, so the desorption barrier is taken as the binding's size. A reaction's values are those of the site where its path was followed, and its product may lie lower at another. A table of the fastest reaction's rates takes each method's own fastest at each temperature. But on a layer each reaction's way in from the gas was followed too, and gives the top where it's the harder step. A layer's loss counts from the intact layer, with any co-reactant apart. It's that of one of the better-held molecules, so a weaker one may go sooner, and the last ones later. A method that has no value for it is given r²SCAN+rVV10's in the fates. Those and the uptakes are a freshly dosed layer's, before any co-reactant. A star marks what is bound to the surface, and ·H a molecule or ligand that has taken up a hydrogen.", "rates": {"about": "Rates are by transition-state theory, from each named method's energies on r²SCAN+rVV10's structures, with a value for each temperature. The spread is the range of the methods' logarithms. rev-vdW-DF2 and optB88-vdW are close kin, so their agreement shows little. Gases are ideal, with their translation, rigid rotation, symmetry number and spin. Calculated vibrations are r²SCAN+rVV10's harmonic ones, of the whole molecule and of the surface's light atoms that it engages. A small imaginary one counts as real, and any under 50 cm⁻¹ is raised to that. Vibrations from the clean face are r²SCAN+rVV10's harmonic ones for the same sort of state without the inhibitor, so they leave out any entropy that crowding takes. Estimated vibrations come from a rule of ours, which turns a gas's rigid motions into soft vibrations and is fitted to calculated ones, so their prefactors are only typical ones. On 919 calculated states, most of them outside that fit, it misses the free energy's thermal part by 12% on average (about 13-fold in a rate at 280 °C), and by far more with bulky ligands, so it's shifted to match a like calculated state where there is one. Every site is taken to cover 0.2 nm², to match the calculated one, to ignore its neighbours and to trap each molecule that strikes it while it's empty. Desorption follows from that by detailed balance. “At once” marks a constant over kT/h, about 10¹³ s⁻¹, where this theory fails and no spread is given. A reaction's rate is how fast an unreacted site is converted for good, if that were its only reaction. A product can fall back until its by-product leaves, or until a further step uses it up, which is assumed to take a second. Only the time that a site spends unreacted is counted, so a rate can exceed that step's. A layer's group that leaves as a molecule counts as lost only once it's in the gas. An H atom that splits off an arriving molecule on a metal is assumed not to return. The rate includes the wait for a molecule, so it can't exceed the collisions, and methods that all reach that limit may still differ on the barrier. Tunnelling, other conformers and a weakly bound molecule's free gliding are left out, so the spread isn't the whole error. These are single steps on an ideal face, and not rates of growth.", "celsius": [250, 400, 550], "pressures_Pa": {"precursor": 10, "inhibitor": 100}}, "surfaces": {"TiN(100)": {"is": "bare TiN(100)", "work_function_eV": {"r²SCAN+rVV10": 2.79}}, "SiO₂": {"is": "amorphous SiO₂ with 4.1 OH per nm²", "note": "This is one patch of 1.5 nm² of one glass, whose sites differ from each other and from other patches'. It has strained small rings, and hollows about 5 Å deep.", "slab's_band_edges_from_the_vacuum_eV": {"r²SCAN+rVV10": {"highest_filled": -8.15, "lowest_empty": -1.93}, "HSE06-D3(BJ)": {"highest_filled": -9.09, "lowest_empty": -1.75}}}}, "precursor_on_the_clean_surfaces": {"TiN(100)": {"cell": "1.16 nm², 104 atoms before the gas, 3×3 k-points and 510 eV", "whole_molecule": {"held_by": "4 bonds between its Cl and the face's Ti and 1 bond between its Mo and the face's N", "shortest_distances_Å": {"its Cl to the face's Ti": 2.42, "its Mo to the face's N": 2.23}, "its_most_stretched_bond": "Mo–Cl, by 10%", "bader_charge_of_the_bound_molecule_e": -1.43, "binding_energy_eV": {"r²SCAN+rVV10": -6.57, "rev-vdW-DF2": -5.69, "optB88-vdW": -5.89, "spread": "0.88 eV (13%)"}, "vibrations": "calculated", "desorption": {"log10_prefactor_per_second_at_400_C": 18.9, "log10_rate_constant_per_second": {"r²SCAN+rVV10": [-43.1, -29.3, -20.5], "rev-vdW-DF2": [-34.6, -22.7, -15.1], "optB88-vdW": [-36.6, -24.2, -16.4], "spread": [8.5, 6.6, 5.4]}}}, "fastest_reaction_by_r²SCAN+rVV10_at_400_C": {"equation": "MoCl₅ → MoCl₄* + Cl*", "doubts": ["Some of these results are doubtful; see the notes after them."], "sort": "scission of its Mo–Cl bond", "lengths_at_its_top_Å": {"Mo–Cl, parting": 3.46}, "bader_charge_of_the_gas's_atoms_at_its_end_e": -1.78, "barrier_eV": {"r²SCAN+rVV10": 0.94, "rev-vdW-DF2": 0.86, "optB88-vdW": 0.83, "spread": "0.11 eV (12%)"}, "top_eV": {"r²SCAN+rVV10": -5.63, "rev-vdW-DF2": -4.83, "optB88-vdW": -5.07, "spread": "0.80 eV (14%)"}, "reaction_energy_eV": {"r²SCAN+rVV10": -6.79, "rev-vdW-DF2": -5.97, "optB88-vdW": -6.19, "spread": "0.82 eV (12%)"}, "vibrations": "calculated", "log10_prefactor_per_second_at_400_C": 12.8, "notes_on_the_results": {"doubts": ["By r²SCAN+rVV10 at 400 °C its product mostly falls back, so its rate rests on the assumed further step, and would be higher if that is quicker."]}}, "log10_rate_of_the_fastest_reaction_per_site_per_second": {"r²SCAN+rVV10": [2.2, 1.7, 1.4], "rev-vdW-DF2": [2.8, 2.2, 1.8], "optB88-vdW": [2.9, 2.3, 1.9], "spread": [0.7, 0.6, 0.5]}}, "SiO₂": {"cell": "1.45 nm², 101 atoms before the gas, 1×1 k-points and 540 eV", "whole_molecule": {"held_by": "1 bond between its Mo and the face's O and 1 hydrogen bond between its Cl and the face's H", "shortest_distances_Å": {"its Mo to the face's O": 2.28, "its Cl to the face's H": 2.11}, "bader_charge_of_the_bound_molecule_e": -0.04, "binding_energy_eV": {"r²SCAN+rVV10": -1.08, "rev-vdW-DF2": -0.9, "optB88-vdW": -1.18, "HSE06-D3(BJ)": -1.15, "spread": "0.28 eV (26%)"}, "vibrations": "calculated", "desorption": {"log10_prefactor_per_second_at_400_C": 17.6, "log10_rate_constant_per_second": {"r²SCAN+rVV10": [8.3, 10.4, 11.7], "rev-vdW-DF2": [10.0, 11.7, 12.8], "optB88-vdW": [7.4, 9.7, 11.1], "HSE06-D3(BJ)": [7.6, 9.9, 11.3], "spread": [2.6, 2.0, 1.7]}}}, "fastest_reaction_by_r²SCAN+rVV10_at_400_C": {"equation": "O–H* + MoCl₅ → O–MoCl₄* + HCl", "doubts": ["Some of these results are doubtful; see the notes after them."], "sort": "exchange of its Cl with the face's O–H", "lengths_at_its_top_Å": {"O–H, parting": 1.83, "H–Cl, forming": 1.31, "Mo–O, forming": 1.96}, "barrier_eV": {"r²SCAN+rVV10": 0.66, "rev-vdW-DF2": 0.6, "optB88-vdW": 0.56, "HSE06-D3(BJ)": 0.64, "spread": "0.10 eV (15%)"}, "top_eV": {"r²SCAN+rVV10": -0.41, "rev-vdW-DF2": -0.31, "optB88-vdW": -0.62, "HSE06-D3(BJ)": -0.51, "spread": "0.31 eV (76%)"}, "reaction_energy_with_the_by_product_in_the_gas_eV": {"r²SCAN+rVV10": -0.2, "rev-vdW-DF2": -0.15, "optB88-vdW": -0.4, "HSE06-D3(BJ)": -0.35, "spread": "0.25 eV (125%)"}, "the_same_with_the_product_settled_to_a_lower_form_which_the_rates_do_not_use_eV": {"r²SCAN+rVV10": -0.67, "rev-vdW-DF2": -0.5, "optB88-vdW": -0.65, "HSE06-D3(BJ)": -0.72, "spread": "0.22 eV (33%)"}, "desorption_barrier_of_the_by_product_eV": {"r²SCAN+rVV10": 0.34, "rev-vdW-DF2": 0.31, "optB88-vdW": 0.4, "HSE06-D3(BJ)": 0.37, "spread": "0.09 eV (26%)"}, "vibrations": "calculated", "log10_prefactor_per_second_at_400_C": 13.3, "notes_on_the_results": {"doubts": ["Another proposed path, which might be lower, came to nothing in DFT."]}}, "log10_rate_of_the_fastest_reaction_per_site_per_second": {"r²SCAN+rVV10": [3.1, 2.3, 1.8], "rev-vdW-DF2": [2.2, 1.6, 1.2], "optB88-vdW": [4.1, 3.7, 3.1], "HSE06-D3(BJ)": [3.8, 3.0, 2.4], "spread": [1.9, 2.1, 1.9]}, "other_reactions": [{"equation": "MoCl₅ → MoCl₄* + Cl*", "no_result": "DFT followed it, but its top, its product or its rate was unsound, so its values are left out. As calculated it wasn't clearly faster than those that are given, though it might be."}]}}, "inhibitor_on_the_clean_surfaces": {"TiN(100)": {"cell": "1.16 nm², 104 atoms before the gas, 3×3 k-points and 570 eV", "whole_molecule": {"held_by": "1 bond between its N and the face's Ti", "shortest_distances_Å": {"its N to the face's Ti": 2.56}, "its_most_stretched_bond": "Si–N, by 3%", "bader_charge_of_the_bound_molecule_e": -0.12, "binding_energy_eV": {"r²SCAN+rVV10": -1.4, "rev-vdW-DF2": -1.1, "optB88-vdW": -1.37, "spread": "0.30 eV (21%)"}, "vibrations": "calculated", "desorption": {"log10_prefactor_per_second_at_400_C": 20.0, "log10_rate_constant_per_second": {"r²SCAN+rVV10": [7.6, 10.4, 12.1], "rev-vdW-DF2": [10.5, 12.6, "at once"], "optB88-vdW": [7.9, 10.6, 12.3], "spread": [2.9, 2.2, null]}}}, "fastest_reaction_by_r²SCAN+rVV10_at_400_C": {"equation": "SiMe₂(C₂H₄CF₃)(NMe₂) → C₇H₁₅F₃NSi* + H*, by C–H scission, on the face's metal atoms", "doubts": ["Some of these results are doubtful; see the notes after them."], "sort": "scission of one of its C–H bonds on the face's metal atoms", "lengths_at_its_top_Å": {"C–H, parting": 1.67}, "bader_charge_of_the_gas's_atoms_at_its_end_e": -1.16, "barrier_eV": {"r²SCAN+rVV10": 1.51, "rev-vdW-DF2": 1.53, "optB88-vdW": 1.54, "spread": "0.03 eV (2%)"}, "top_eV": {"r²SCAN+rVV10": 0.1, "rev-vdW-DF2": 0.43, "optB88-vdW": 0.16, "spread": "0.33 eV (330%)"}, "reaction_energy_eV": {"r²SCAN+rVV10": -1.26, "rev-vdW-DF2": -0.7, "optB88-vdW": -1.07, "spread": "0.56 eV (44%)"}, "vibrations": "calculated", "log10_prefactor_per_second_at_400_C": 12.3, "notes_on_the_results": {"doubts": ["By r²SCAN+rVV10 at 400 °C its H could return within a second, so its rate holds only if that H is carried off."]}}, "log10_rate_of_the_fastest_reaction_per_site_per_second": {"r²SCAN+rVV10": [-3.1, -3.0], "rev-vdW-DF2": [-6.3, -5.5, -5.0], "optB88-vdW": [-3.8, -3.5, -3.4]}, "other_reactions": [{"equation": "SiMe₂(C₂H₄CF₃)(NMe₂) → C₇H₁₅F₃NSi* + H*, by C–H scission, with the H going to the face's N", "doubts": ["Some of these results are doubtful; see the notes after them."], "r²SCAN+rVV10": {"top_eV": -0.36, "reaction_energy_eV": -0.61}, "notes_on_the_results": {"doubts": ["At 400 °C its product mostly falls back.", "On its path the molecule comes near its periodic image, so the values include that contact.", "Its reaction energy is that of a lower form of the product, to which no way was calculated."]}}, {"equation": "SiMe₂(C₂H₄CF₃)(NMe₂) → SiMe₂(C₂H₄CF₃)* + NMe₂* (one of its paths)", "r²SCAN+rVV10": {"top_eV": -0.19, "reaction_energy_eV": -0.68}, "notes_on_the_results": {"doubts": ["At 400 °C its product mostly falls back."]}}, {"equation": "SiMe₂(C₂H₄CF₃)(NMe₂) → SiMe₂(C₂H₄CF₃)* + NMe₂* (one of its paths)", "doubts": ["Some of these results are doubtful; see the notes after them."], "r²SCAN+rVV10": {"top_eV": 0.12, "reaction_energy_eV": -0.84}, "notes_on_the_results": {"doubts": ["At 400 °C its product mostly falls back.", "On its path the molecule comes near its periodic image, so the values include that contact."]}}]}, "SiO₂": {"cell": "1.45 nm², 101 atoms before the gas, 1×1 k-points and 570 eV", "whole_molecule": {"held_by": "1 hydrogen bond between its N and the face's H", "shortest_distances_Å": {"its N to the face's H": 1.52}, "its_most_stretched_bond": "Si–N, by 3%", "bader_charge_of_the_bound_molecule_e": 0.12, "binding_energy_eV": {"r²SCAN+rVV10": -1.16, "rev-vdW-DF2": -1.11, "optB88-vdW": -1.39, "HSE06-D3(BJ)": -1.23, "ωB97M-V": -1.12, "spread": "0.28 eV (24%)"}, "vibrations": "calculated", "desorption": {"log10_prefactor_per_second_at_400_C": 19.3, "log10_rate_constant_per_second": {"r²SCAN+rVV10": [9.1, 11.4, 12.8], "rev-vdW-DF2": [9.6, 11.7, 13.1], "optB88-vdW": [6.9, 9.6, 11.4], "HSE06-D3(BJ)": [8.4, 10.9, 12.4], "ωB97M-V": [9.5, 11.7, 13.1], "spread": [2.7, 2.1, 1.7]}}}, "fastest_reaction_by_r²SCAN+rVV10_at_400_C": {"equation": "O–H* + SiMe₂(C₂H₄CF₃)(NMe₂) → O–SiMe₂(C₂H₄CF₃)* + HNMe₂", "doubts": ["Some of these results are doubtful; see the notes after them."], "sort": "exchange of its NMe₂ with the face's O–H", "lengths_at_its_top_Å": {"O–H, parting": 2.17, "H–N, forming": 1.02, "Si–O, forming": 1.88}, "barrier_eV": {"r²SCAN+rVV10": 0.47, "rev-vdW-DF2": 0.6, "optB88-vdW": 0.58, "HSE06-D3(BJ)": 0.69, "ωB97M-V": 0.44, "spread": "0.25 eV (53%)"}, "top_eV": {"r²SCAN+rVV10": -0.69, "rev-vdW-DF2": -0.51, "optB88-vdW": -0.81, "HSE06-D3(BJ)": -0.54, "ωB97M-V": -0.67, "spread": "0.30 eV (43%)"}, "reaction_energy_with_the_by_product_in_the_gas_eV": {"r²SCAN+rVV10": -1.16, "rev-vdW-DF2": -1.03, "optB88-vdW": -1.25, "HSE06-D3(BJ)": -1.15, "ωB97M-V": -1.16, "spread": "0.22 eV (19%)"}, "desorption_barrier_of_the_by_product_eV": {"r²SCAN+rVV10": 0.45, "rev-vdW-DF2": 0.43, "optB88-vdW": 0.58, "HSE06-D3(BJ)": 0.48, "ωB97M-V": 0.48, "spread": "0.15 eV (33%)"}, "vibrations": "calculated", "log10_prefactor_per_second_at_400_C": 11.7, "notes_on_the_results": {"doubts": ["Its saddle is very loose, or another motion's."]}}, "log10_rate_of_the_fastest_reaction_per_site_per_second": {"r²SCAN+rVV10": [2.1, 1.0, 0.4], "rev-vdW-DF2": [0.4, -0.3, -0.7], "optB88-vdW": [3.3, 2.0, 1.1], "HSE06-D3(BJ)": [0.8, 0.0, -0.5], "ωB97M-V": [2.0, 1.0, 0.3], "spread": [2.9, 2.3, 1.8]}}}, "inhibitor_layers": {"TiN(100)": {"form": "a layer of SiC₇H₁₅NF₃ from SiMe₂(C₂H₄CF₃)(NMe₂), held by C–Ti and N–Ti bonds (SiMe₂(C₂H₄CF₃)(NMe₂) → SiC₇H₁₅NF₃* + ½ H₂)", "molecules_in_the_cell": 3, "molecules_per_nm2": 1.7, "height_Å": 5.8, "bonds_to_the_face": {"C–Ti": {"for_each_molecule": 1.0, "mean_Å": 2.21}, "N–Ti": {"for_each_molecule": 1.0, "mean_Å": 2.44}}, "share_of_the_face_hidden_from_above": 0.88, "widest_opening_from_above_Å": 2.9, "widest_opening_with_one_missing_Å": 5.2, "energy_of_adding_the_first_eV": {"r²SCAN+rVV10": -1.19, "rev-vdW-DF2": -0.78, "optB88-vdW": -1.08, "spread": "0.41 eV (34%)"}, "notes_on_the_results": {"doubts": ["By r²SCAN+rVV10 this form wouldn't be taken up in 100 s at 100 Pa and then stay for a second, between 100 and 300 °C, so the layer may not form."]}}, "SiO₂": {"form": "a layer of SiC₅H₁₀F₃ from SiMe₂(C₂H₄CF₃)(NMe₂), held by Si–O bonds, in place of some of the face's H (SiMe₂(C₂H₄CF₃)(NMe₂) + H* → SiC₅H₁₀F₃* + C₂H₇N)", "molecules_in_the_cell": 3, "molecules_per_nm2": 2.1, "height_Å": 4.1, "bonds_to_the_face": {"Si–O": {"for_each_molecule": 1.0, "mean_Å": 1.67}}, "share_of_the_face_hidden_from_above": 0.83, "widest_opening_from_above_Å": 3.3, "widest_opening_with_one_missing_Å": 5.6, "face's_protons_left_in_the_cell": {"O–H": 3}, "energy_of_adding_the_first_eV": {"r²SCAN+rVV10": -1.22, "rev-vdW-DF2": -1.13, "optB88-vdW": -1.36, "HSE06-D3(BJ)": -1.28, "ωB97M-V": -1.24, "spread": "0.23 eV (19%)"}, "loss_by_heat": {"equation": "C₅H₁₀F₃OSi* + H* → C₅H₁₁F₃OSi", "reaction_energy_with_the_by_product_in_the_gas_eV": {"r²SCAN+rVV10": 2.99, "rev-vdW-DF2": 2.67, "optB88-vdW": 3.17, "HSE06-D3(BJ)": 2.9, "ωB97M-V": 3.04, "spread": "0.50 eV (17%)"}, "vibrations": "calculated", "log10_rate_per_molecule_per_second": {"r²SCAN+rVV10": [-8.3, -2.2, 1.5], "rev-vdW-DF2": [-5.3, 0.1, 3.1], "optB88-vdW": [-10.0, -3.5, 0.6], "HSE06-D3(BJ)": [-7.5, -1.6, 2.0], "ωB97M-V": [-8.8, -2.6, 1.3], "spread": [4.7, 3.6, 2.5]}, "notes_on_the_results": {"doubts": ["Its energy rises all the way to its products, with no transition state."]}}}}, "precursor_on_a_full_layer": {"TiN(100)": "It wasn't calculated, since this layer isn't shown to stay at any of these temperatures, by any of the methods.", "SiO₂": {"note": "These take the layer as given, though r²SCAN+rVV10 doesn't show it to stay at 550 °C.", "cell": "1.45 nm², with 155 atoms in the slab and its layer, 1×1 k-points and a cutoff of 570 eV", "not_searched": ["The clean face's reaction MoCl₅ → MoCl₄* + Cl* wasn't searched here."], "whole_molecule": {"held_by": "no bond or hydrogen bond, going by distances", "shortest_distances_Å": {"its Cl to an inhibitor's H": 2.8}, "height_of_its_Mo_above_the_undisturbed_layer's_highest_heavy_atom_Å": -0.9, "bader_charge_of_the_bound_molecule_e": 0.03, "binding_energy_eV": {"r²SCAN+rVV10": -0.63, "rev-vdW-DF2": -0.5, "optB88-vdW": -0.81, "HSE06-D3(BJ)": -0.69, "spread": "0.31 eV (49%)"}, "vibrations": "estimated", "desorption": {"log10_prefactor_per_second_at_400_C": 16.5, "log10_rate_constant_per_second": {"r²SCAN+rVV10": [11.9, 12.9, "at once"], "rev-vdW-DF2": ["at once", "at once", "at once"], "optB88-vdW": [10.1, 11.6, 12.5], "HSE06-D3(BJ)": [11.3, 12.5, 13.2]}}}, "fastest_reaction_by_r²SCAN+rVV10_at_400_C": {"equation": "O–H* + MoCl₅ → O–MoCl₄* + HCl", "doubts": ["Some of these results are doubtful; see the notes after them."], "sort": "exchange of its Cl with the face's O–H", "lengths_at_its_top_Å": {"O–H, parting": 1.38, "H–Cl, forming": 1.44, "Mo–O, forming": 1.93}, "barrier_eV": {"r²SCAN+rVV10": 1.11, "rev-vdW-DF2": 1.2, "optB88-vdW": 1.19, "HSE06-D3(BJ)": 1.22, "spread": "0.11 eV (10%)"}, "top_eV": {"r²SCAN+rVV10": 0.48, "rev-vdW-DF2": 0.7, "optB88-vdW": 0.38, "HSE06-D3(BJ)": 0.53, "spread": "0.32 eV (67%)"}, "reaction_energy_with_the_by_product_in_the_gas_eV": {"r²SCAN+rVV10": 0.35, "rev-vdW-DF2": 0.47, "optB88-vdW": 0.17, "HSE06-D3(BJ)": 0.26, "spread": "0.30 eV (86%)"}, "desorption_barrier_of_the_by_product_eV": "The products lie under 0.1 eV higher apart than where the path ended, which may be a strained state.", "vibrations": "from the clean face and estimated", "log10_prefactor_per_second_at_400_C": 12.2, "notes_on_the_results": {"doubts": ["Its saddle is so flat that the precursor's and the reacting atoms' vibrations show no unstable mode, so it may be only a shoulder."]}}, "log10_rate_of_the_fastest_reaction_per_site_per_second": {"r²SCAN+rVV10": [-5.4, -4.4, -3.6], "rev-vdW-DF2": [-7.6, -6.0, -5.0], "optB88-vdW": [-4.4, -3.6, -3.0], "HSE06-D3(BJ)": [-5.9, -4.7, -3.9], "spread": [3.2, 2.4, 2.0]}, "other_reactions": [{"equation": "O–[C₅H₁₀F₃Si]* + MoCl₅ → O–MoCl₄* + [C₅H₁₀F₃Si]Cl, where the inhibitor's group is in square brackets", "r²SCAN+rVV10": {"top_eV": 1.61, "reaction_energy_with_the_by_product_in_the_gas_eV": 0.36}}]}}, "precursor_on_a_layer_with_one_molecule_missing": {"TiN(100)": "It wasn't calculated, since this layer isn't shown to stay at any of these temperatures, by any of the methods.", "SiO₂": {"note": "These take the layer as given, though r²SCAN+rVV10 doesn't show it to stay at 550 °C.", "cell": "1.45 nm², with 137 atoms in the slab and its layer, 1×1 k-points and a cutoff of 570 eV", "not_searched": ["The clean face's reaction MoCl₅ → MoCl₄* + Cl* wasn't searched here."], "whole_molecule": {"held_by": "bonding of its Mo to the face's O and hydrogen bonding of its Cl to the face's H", "shortest_distances_Å": {"its Cl to the face's H": 2.58, "its Mo to the face's O": 2.44}, "height_of_its_Mo_above_the_undisturbed_layer's_highest_heavy_atom_Å": -2.8, "bader_charge_of_the_bound_molecule_e": -0.04, "binding_energy_eV": {"r²SCAN+rVV10": -0.89, "rev-vdW-DF2": -0.71, "optB88-vdW": -1.04, "HSE06-D3(BJ)": -0.96, "spread": "0.33 eV (37%)"}, "vibrations": "estimated", "desorption": {"log10_prefactor_per_second_at_400_C": 17.8, "log10_rate_constant_per_second": {"r²SCAN+rVV10": [9.2, 11.2, 12.4], "rev-vdW-DF2": [11.0, 12.5, "at once"], "optB88-vdW": [7.8, 10.0, 11.4], "HSE06-D3(BJ)": [8.5, 10.6, 11.9], "spread": [3.2, 2.5, null]}}}, "fastest_reaction_by_r²SCAN+rVV10_at_400_C": {"equation": "O–H* + MoCl₅ → O–MoCl₄* + HCl", "sort": "exchange of its Cl with the face's O–H", "lengths_at_its_top_Å": {"O–H, parting": 1.32, "H–Cl, forming": 1.47, "Mo–O, forming": 2.03}, "barrier_eV": {"r²SCAN+rVV10": 0.84, "rev-vdW-DF2": 0.8, "optB88-vdW": 0.83, "HSE06-D3(BJ)": 0.87, "spread": "0.07 eV (8%)"}, "top_eV": {"r²SCAN+rVV10": -0.05, "rev-vdW-DF2": 0.09, "optB88-vdW": -0.21, "HSE06-D3(BJ)": -0.09, "spread": "0.30 eV"}, "reaction_energy_with_the_by_product_in_the_gas_eV": {"r²SCAN+rVV10": -0.38, "rev-vdW-DF2": -0.28, "optB88-vdW": -0.53, "HSE06-D3(BJ)": -0.58, "spread": "0.30 eV (79%)"}, "desorption_barrier_of_the_by_product_eV": "The products lie under 0.1 eV higher apart than where the path ended, which may be a strained state.", "vibrations": "calculated and from the clean face and estimated", "log10_prefactor_per_second_at_400_C": 13.2}, "log10_rate_of_the_fastest_reaction_per_site_per_second": {"r²SCAN+rVV10": [0.0, -0.2, -0.3], "rev-vdW-DF2": [-1.3, -1.2, -1.1], "optB88-vdW": [1.5, 1.0, 0.7], "HSE06-D3(BJ)": [0.4, 0.1, 0.0], "spread": [2.8, 2.2, 1.8]}, "other_reactions": [{"equation": "O–[C₅H₁₀F₃Si]* + MoCl₅ → O–MoCl₄* + [C₅H₁₀F₃Si]Cl, where the inhibitor's group is in square brackets", "r²SCAN+rVV10": {"top_eV": 1.41, "reaction_energy_with_the_by_product_in_the_gas_eV": 0.1}}]}}, "comparison": {"about": "These are calculated steps on ideal slabs, and no forecast of whether or where a film grows, even where the methods agree. A rule that we built on such steps called 22 of 50 published cases of selective deposition rightly (44%), where always saying “no selectivity” gets 25. What follows comes from the same states as the rates above. The precursor's uptake is how often an empty site gains it for at least a second. Where the bound molecule stays that long, every collision is assumed to count, less any that a calculated saddle before that state turns back. Otherwise it's the collisions times the chance of its likeliest reaction that leaves its central atom there. It has a range where a product can fall back or carry that atom off, or where the whole molecule, if it ignored its neighbours, would fill most sites but leaves within a second, as the further step that uses that state up takes a second or no time. Where r²SCAN+rVV10 has a by-product leave within that second, its calculated exit is the further step, and gives no range. By our own criterion the inhibitor stays where a lone molecule takes the layer's form within 100 s at 100 Pa, and then can't return to the gas within a second. A form that loses an H to a metal, or an acidic one to a bare metallic nitride's N or a metal's adsorbed O (whose hop to the metal is assumed), stays instead unless it's over 0.2 eV uphill in free energy, with that H adsorbed or gone as H₂ at 0.1 Pa, and always where we lack the H's energy. The layer is then taken to be complete, unless heat removes one of its molecules, or takes one over the top of a scission on a metal (other than a β hydrogen's), within a second, which may only thin it, and the precursor then has no rate. Nor has it where a form that wouldn't last crosses such a top, or loses one of two fragments other than H, sooner than it returns to the gas. Otherwise, where no form stays the surface is taken to be clean, though a few molecules may still break there, and where only another form does, whose layer wasn't calculated, the precursor has no rate. A layer is full by our own cut-off on what a further molecule gains, and a missing molecule's site is as it was before the inhibitor came. Further bonds, cross-links and reactions of a molecule's leftover ligands are left out, and only a few sorts of loss were searched. A form that has given off a by-product is assumed not to return, though on a hydroxylated oxide it might, by taking a neighbouring OH's proton.", "the_inhibitor's_fate": {"TiN(100)": {"r²SCAN+rVV10": ["reacts too slowly to stay", "reacts too slowly to stay", "reacts too slowly to stay"], "rev-vdW-DF2": ["reacts too slowly to stay", "doesn't stay", "doesn't stay"], "optB88-vdW": ["reacts too slowly to stay", "reacts too slowly to stay", "doesn't stay"]}, "SiO₂": {"r²SCAN+rVV10": ["stays", "stays", "thins or decomposes"], "rev-vdW-DF2": ["stays", "thins or decomposes", "thins or decomposes"], "optB88-vdW": ["stays", "stays", "thins or decomposes"], "HSE06-D3(BJ)": ["stays", "stays", "thins or decomposes"], "ωB97M-V": ["stays", "stays", "thins or decomposes"]}}, "log10_of_the_precursor's_uptake_on_TiN(100)_over_that_on_SiO₂": {"without the inhibitor": {"r²SCAN+rVV10": [1.0, 1.8, 2.2], "rev-vdW-DF2": [2.0, 2.5, 2.8], "optB88-vdW": [0.0, 0.4, 1.0], "spread": [2.0, 2.1, 1.8]}}, "at_400_C": {"the inhibitor": "By r²SCAN+rVV10, on TiN(100) the inhibitor reacts too slowly to stay, and on SiO₂ it stays. On TiN(100) the inhibitor would react in about 10^3.1 s, so a longer dose or a slightly lower barrier would leave some of it. On SiO₂ heat removes a better-held molecule of the layer in about 10^2 s (C₅H₁₀F₃OSi* + H* → C₅H₁₁F₃OSi, +3.0 eV). What that leaves can differ from the calculated gap. On SiO₂ one more molecule would still lower the free energy, by about 0.7 eV, so a real layer may be denser, and may block better. On SiO₂ no rate is given for the layer's loss by H₂. By rev-vdW-DF2, on SiO₂ it thins or decomposes.", "without the inhibitor": "By r²SCAN+rVV10, on TiN(100) the precursor binds by 6.6 eV and stays, and is assumed to be taken up at every collision, which is an upper limit, as any barrier on its way in is left out. On SiO₂ the precursor is taken up by reacting (O–H* + MoCl₅ → O–MoCl₄* + HCl), at about 10^2 s⁻¹. On SiO₂ that reaction may have an easier way than the one that is given, so the rate may be too low. Its calculated uptake is at least tenfold faster on TiN(100) by r²SCAN+rVV10 and rev-vdW-DF2, but within tenfold on the two by optB88-vdW. It's over 1 s⁻¹ on both by all 3 methods."}}, "run_times": {"about": "Measured hours of all the calculations that this pair draws on, most of which other records share. A card is a GPU.", "programs": ["dft", "dft", "PET-MAD-S 1.6.0", "dft-python", "simple-dftd3 1.7"], "r²SCAN+rVV10": {"core_hours": 1758.38}, "rev-vdW-DF2": {"core_hours": 96.53}, "optB88-vdW": {"core_hours": 142.12}, "HSE06-D3(BJ)": {"core_hours": 60.88, "card_hours": 0.07}, "ωB97M-V": {"core_hours": 64.28, "card_hours": 0.02}, "searches, and other runs": {"core_hours": 482.57, "card_hours": 0.15}}}